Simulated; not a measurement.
{"formula": "C8H16CdCl4N6", "space_group": "P-1", "property": "band gap", "method": {"name": "HSE06, without phonons or spin–orbit coupling, but for the values that name the coupling", "program": "dft", "known_error": "In our tests on crystals of molecules or rare-gas atoms, HSE06's gap was 2 to 4.6 eV narrower than our G₀W₀'s and 3.8 narrower than one measured band gap, though 0.3 above one edge of absorption."}, "notes": ["HSE06's band edges were sought on its k-mesh, at points where the ground state's bands lie at or near their edges, and where its own levels pointed to a narrower gap. So a place that symmetry doesn't fix is usually taken from those bands, and is only rough.", "Coordinates of k are in the reciprocal axes of the conventional cell."], "structure": {"cell": {"a": 7.86, "b": 9.47, "c": 9.697, "alpha": 98.08, "beta": 97.48, "gamma": 96.61}, "sites": [["Cd", "2i", 0.0837, 0.1644, 0.136], ["C", "2i", 0.1642, 0.4666, 0.6433], ["C", "2i", 0.1736, 0.3097, 0.6234], ["C", "2i", 0.3204, 0.1094, 0.6819], ["C", "2i", 0.3423, 0.716, 0.3243], ["C", "2i", 0.403, 0.3429, 0.8347], ["C", "2i", 0.4502, 0.7306, 0.1003], ["C", "2i", 0.4843, 0.3089, 0.5978], ["C", "2i", 0.4967, 0.0599, 0.7148], ["N", "2i", 0.0959, 0.5386, 0.747], ["N", "2i", 0.0949, 0.6739, 0.7248], ["N", "2i", 0.1624, 0.6848, 0.611], ["N", "2i", 0.2068, 0.5576, 0.5575], ["N", "2i", 0.3451, 0.2702, 0.6843], ["N", "2i", 0.3771, 0.8114, 0.2176], ["H", "2i", 0.0504, 0.5025, 0.8331], ["H", "2i", 0.0757, 0.254, 0.6742], ["H", "2i", 0.1532, 0.2655, 0.5115], ["H", "2i", 0.2377, 0.0889, 0.7605], ["H", "2i", 0.2528, 0.0598, 0.578], ["H", "2i", 0.2699, 0.615, 0.2678], ["H", "2i", 0.2619, 0.8437, 0.1771], ["H", "2i", 0.2648, 0.7694, 0.3954], ["H", "2i", 0.2921, 0.3318, 0.8912], ["H", "2i", 0.3454, 0.6524, 0.0395], ["H", "2i", 0.4461, 0.4558, 0.8302], ["H", "2i", 0.4472, 0.2437, 0.4938], ["H", "2i", 0.4525, 0.9865, 0.378], ["H", "2i", 0.4947, 0.8074, 0.0348], ["H", "2i", 0.4935, 0.9824, 0.7879], ["H", "2i", 0.4868, 0.4221, 0.5877], ["Cl", "2i", 0.0053, 0.6805, 0.0577], ["Cl", "2i", 0.1104, 0.0178, 0.3358], ["Cl", "2i", 0.2292, 0.9843, 0.9745], ["Cl", "2i", 0.3649, 0.3352, 0.2245]], "relaxed_in": "r²SCAN+rVV10", "starting_structure": "a measured one from the Crystallography Open Database"}, "values": {"band_gap_eV": 4.89, "gap_type": "indirect, but nearly direct", "valence_top_at": "near k = (0.39, 0.29, 0.36)", "conduction_bottom_at": "zone-boundary point k = (0.5, 0, 0)", "least_direct_gap_eV": 4.91, "least_direct_gap_at": "near k = (−0.47, 0.2, 0.18)", "band_gap_with_spin_orbit_eV": 4.89}, "ground_state": {"method": "r²SCAN+rVV10", "program": "dft", "energy_above_hull_meV_per_atom": 243, "band_gap_eV": 3.83, "magnetic_order": "none"}, "notes_on_the_results": {"notes": ["Spin–orbit coupling doesn't change the gap in r²SCAN on this structure, and so is taken not to change HSE06's."]}, "run_times": {"this_property": ["HSE06 single point with band energies (70 atoms, 8 k-points, bands at 6 k-points): 57 s on 32 vCPUs (AMD EPYC).", "r²SCAN single point, 2 runs (70 atoms): 9 s (18 k-points) and 37 s (60 k-points) on 16 vCPUs (Intel Xeon).", "r²SCAN single point with band energies, 2 runs (70 atoms, 18 k-points): 31 s (bands at 54 k-points) and 73 s (bands at 96 k-points) on 16 vCPUs (Intel Xeon).", "r²SCAN+SOC single point with band energies (70 atoms, 18 k-points, with a search for the band edges over many further k-points): 43 s on 16 vCPUs (Intel Xeon).", "Together these used 82 vCPU-minutes.", "Of these, the runs added for a study of the band edges with spin–orbit coupling (methods run: r²SCAN, r²SCAN+SOC) used 51 vCPU-minutes.", "A calculation may also rest on runs that weren't added for it."]}}